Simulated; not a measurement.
{"formula": "Mg2B24C", "space_group": "P-4n2", "property": "lattice thermal conductivity", "of": {"temperature_K": 600}, "method": {"name": "the phonons' Boltzmann equation with three-phonon, four-phonon and isotope scattering, and wave-like tunnelling between branches, on forces from r²SCAN", "program": "The DFT code, phono3py 4.13 and FourPhonon 1.3, with our own scripts for the force constants", "known_error": "In our test of r²SCAN near 300 K on 44 crystals that are bonded in three dimensions, it lay typically 13% above single crystals' measured values and 50% above polycrystals', and one in ten was off by a factor of 2."}, "notes": ["The crystal is taken as perfectly ordered, and any mixing of its elements on one kind of site, as in a solid solution, would usually lower the conductivity, and greatly if their masses differ widely.", "The conductivity is a mean over directions, for the perfect lattice as it is at 0 K, whether or not that survives to this temperature.", "The force constants were fitted to the forces in 36 randomly displaced supercells, with Born charges found by perturbation theory with r²SCAN.", "The strongest bonds set the cubic forces' share, which says little of a loosely held atom.", "The carriers' medians are weighted by the heat that each mode carries, and that of the free path needn't be the product of the other two. These medians follow whichever modes still carry the heat, so more scattering can raise them.", "Branches are counted from the lowest at each wavevector.", "The phonons' mesh has 63 wavevectors, and a listed mode's share of the heat is that of all its equivalent wavevectors together. The modes nearest Γ also stand for the longer waves that the mesh misses, so their shares, and those of the lowest frequencies, depend on the mesh.", "Tunnelling between branches is in the conductivity, and is left out of the shares of the heat and of the medians.", "The grains' walls are taken to scatter every phonon. The values by axis within one grain have the bulk crystal's tunnelling.", "An element's sites are numbered in the order in which the structure lists them.", "Wavevectors q are in the reciprocal axes of the conventional cell.", "The remaining notes are on the crystal's structure and ground state.", "The gap in r²SCAN is typically 20 to 30% too narrow, by our tests."], "values": {"conductivity_W_per_m_K": 6.0, "conductivity_by_axis_W_per_m_K": {"a": 4.9, "b": 4.9, "c": 8.2}, "isotopically_pure_conductivity_W_per_m_K": 6.3, "conductivity_in_100_nm_grains_W_per_m_K": 5.0, "conductivity_by_axis_within_one_100_nm_grain_W_per_m_K": {"a": 4.3, "b": 4.3, "c": 6.5}, "frequency_below_which_heat_is_carried_in_100_nm_grains_cm-1": {"50%": 235, "90%": 506}, "percent_of_heat_by_the_lowest_three_branches_in_100_nm_grains": 35, "lattice_thermal_diffusivity_mm2_per_s": 1.4, "isochoric_heat_capacity_MJ_per_m3_K": 4.36, "heat_carriers": {"median_free_path_nm": 9.9, "median_speed_km_per_s": 5.8, "median_lifetime_ps": 1.9, "percent_of_heat_capacity_that_carries_half_the_heat": 0.58}, "frequency_below_which_heat_is_carried_cm-1": {"50%": 186, "90%": 464}, "percent_of_heat_by_frequency_cm-1": {"0 to 100": 9, "100 to 200": 43, "200 to 300": 26, "300 to 400": 8, "400 to 500": 6, "500 to 600": 3, "600 to 700": 3, "over 700": 2}, "percent_of_heat_by_branch": {"1": 16, "2": 14, "3": 15, "4": 1, "5": 1, "6": 2, "7 to 162": 49}, "modes_that_carry_the_most_heat": [{"branch": 3, "at": "q = (0, 0, 1/7)", "equivalent_wavevectors": 2, "frequency_cm-1": 126, "speed_km_per_s": 12, "lifetime_ps": 9.1, "percent_of_heat": 13.0}, {"branch": 1, "at": "q = (1/3, 0, 0)", "equivalent_wavevectors": 4, "frequency_cm-1": 101, "speed_km_per_s": 7.0, "lifetime_ps": 6.3, "percent_of_heat": 9.6}, {"branch": 2, "at": "q = (1/3, 0, 0)", "equivalent_wavevectors": 4, "frequency_cm-1": 102, "speed_km_per_s": 6.6, "lifetime_ps": 5.9, "percent_of_heat": 8.1}, {"branch": 1, "at": "q = (0, 0, 1/7)", "equivalent_wavevectors": 2, "frequency_cm-1": 79, "speed_km_per_s": 7.4, "lifetime_ps": 8.4, "percent_of_heat": 4.5}, {"branch": 2, "at": "q = (0, 0, 1/7)", "equivalent_wavevectors": 2, "frequency_cm-1": 79, "speed_km_per_s": 7.4, "lifetime_ps": 8.4, "percent_of_heat": 4.5}, {"branch": 11, "at": "q = (1/3, 0, 2/7)", "equivalent_wavevectors": 8, "frequency_cm-1": 295, "speed_km_per_s": 7.7, "lifetime_ps": 1.3, "percent_of_heat": 2.6}, {"branch": 8, "at": "q = (1/3, 0, 1/7)", "equivalent_wavevectors": 8, "frequency_cm-1": 205, "speed_km_per_s": 7.2, "lifetime_ps": 1.1, "percent_of_heat": 2.5}, {"branch": 7, "at": "q = (1/3, 1/3, 2/7)", "equivalent_wavevectors": 8, "frequency_cm-1": 228, "speed_km_per_s": 5.4, "lifetime_ps": 2.1, "percent_of_heat": 2.0}], "heat_capacity_weighted_anharmonic_linewidth_percent_of_frequency": 1.4, "cubic_forces_at_classical_thermal_displacements_percent_of_harmonic": 17, "four_phonon_percent_of_heat_carrying_phonons_scattering": 11, "tunnelling_percent_of_conductivity": 24}, "structure": {"cell": {"a": 8.947, "c": 5.077}, "sites": [["Mg", "2a", 0, 0, 0], ["Mg", "2c", 0, 0.5, 0.25], ["B", "8i", 0.0778, 0.2407, 0.9153], ["B", "8i", 0.0797, 0.3252, 0.5985], ["B", "8i", 0.0926, 0.7692, 0.0874], ["B", "8i", 0.0985, 0.6938, 0.4164], ["B", "8i", 0.116, 0.1283, 0.6245], ["B", "8i", 0.2354, 0.2514, 0.4149], ["C", "2b", 0, 0, 0.5]], "relaxed_in": "r²SCAN", "starting_structure": "a calculated one from the Materials Project"}, "ground_state": {"method": "r²SCAN", "program": "dft", "energy_above_hull_meV_per_atom": 0, "magnetic_order": "none"}, "notes_on_the_results": {"notes": ["The conductivity would be 14% higher without four-phonon scattering, and unchanged in the relaxation-time approximation.", "Our own correction for the longest sound waves, which phono3py's mesh samples poorly, gives 14% of the conductivity.", "Tunnelling isn't calculated again for the mean values without four-phonon scattering, with one isotope of each element and in grains, but is held at 1.5 W/(m K).", "By the fitted force constants, the lowest optical mode at Γ is 141 cm⁻¹, moving the atoms mostly perpendicular to c, with 89% of its kinetic energy on Mg (88% on Mg2) and 11% on B; and the lowest mode of the waves that double the cell, at Z, is 116 cm⁻¹, moving the atoms mostly perpendicular to c, with 88% of its kinetic energy on Mg (87% on Mg2) and 12% on B.", "A separate calculation of its harmonic spectrum, by frozen waves, found no imaginary mode at its own wavevectors."]}, "run_times": {"this_property": ["Drawing of randomly displaced supercells: 6 s on 4 vCPUs (AMD EPYC).", "r²SCAN single point, 40 runs: from 14 s (162 atoms, 2×2×2 k-mesh) to 78 s (270 atoms, 9 k-points) on 16 vCPUs (AMD EPYC), summing to 23 min.", "r²SCAN DFPT permittivity and Born charges with their ground state (54 atoms, 54 k-points, further k-points of its own for the field's response): 35 s on 16 vCPUs (AMD EPYC).", "phono3py and FourPhonon, phonon Boltzmann transport with three-phonon scattering and randomly sampled four-phonon processes, after a fit of force constants to given forces (54 atoms, 63 three-phonon q-points): 8.2 min on 16 vCPUs (AMD EPYC).", "Together these used 8.4 vCPU-hours."]}}